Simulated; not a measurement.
{"formula": "Ca2TaWO6", "space_group": "P2_1/c", "property": "dielectric response", "method": {"name": "r²SCAN+U (U = 3 eV on W) finite displacements for the vibrations and the Born charges, by forces and Berry phases, and HSE06 perturbation theory for the electronic permittivity, at 0 K, in its magnetic order and averaged over that order's domains", "program": "dft", "known_error": "In our tests of this method on magnetic insulators in which HSE06 gave a value, most of them with a U, the electronic permittivity was typically 5% from the measured one (12 crystals, whose mean errors reached 10%), and the static one typically 7% (15, many measured at room temperature, whose mean errors reached 21%), but no tested crystal had a moment on a 4d or 5d metal."}, "notes": ["Perturbation theory here doesn't take r²SCAN with spin, so the electronic permittivity is HSE06's, on the same structure.", "The indices and the reflectance, at normal incidence, hold well below the gap and above the vibrations, and the polarisability is by Clausius and Mossotti's relation. A single permittivity is a mean over directions, and the single index and the reflectance follow from the mean electronic permittivity. The principal indices are listed lowest first, and the birefringence is their spread.", "Tensors have x along a and y in the plane of a and b, and a Born tensor is that of the atom at its site's listed position, with a row for each direction of the field. An element's sites are numbered in the structure's order.", "The listed frequencies are harmonic, at Γ and transverse, with each degenerate set given once. Stability away from Γ wasn't calculated.", "The values leave out spin–orbit coupling.", "The remaining notes are on the crystal's structure and ground state.", "A non-collinear magnetic order, of which none was calculated, may be lower.", "The gap in r²SCAN+U may be too narrow, but a U on Mo or W can also open a gap in a crystal that is really a metal.", "The magnetic orders were compared without spin–orbit coupling, which is strong on W, and can change which is lowest.", "r²SCAN+U can choose the wrong magnetic order, or give one to a crystal that really has none."], "caution": "The crystal's structure or ground state is in some doubt; see the notes after the results.", "structure": {"cell": {"a": 5.483, "b": 5.69, "c": 9.558, "beta": 124.64}, "sites": [["Ca", "4e", 0.266, 0.0522, 0.7528], ["Ta", "2a", 0, 0, 0], ["W", "2d", 0.5, 0, 0.5], ["O", "4e", 0.1418, 0.0389, 0.2418], ["O", "4e", 0.2481, 0.7132, 0.0568], ["O", "4e", 0.3393, 0.1934, 0.0464]], "relaxed_in": "r²SCAN+U (U = 3 eV on W)", "starting_structure": "a calculated one from the Alexandria database"}, "values": {"static_permittivity": 19.1, "electronic_permittivity": 5.56, "ionic_permittivity": 13.5, "refractive_index": 2.36, "principal_refractive_indices": [2.299, 2.354, 2.416], "birefringence": 0.117, "reflectance_below_the_gap": 0.163, "electronic_polarisability_Å3_per_formula_unit": 17.7, "static_permittivity_tensor": [[18.3, 0, -0.1], [0, 17.7, 0], [-0.1, 0, 21.3]], "electronic_permittivity_tensor": [[5.54, 0, 0.03], [0, 5.84, 0], [0.03, 0, 5.29]], "born_charges_e": [{"site": "Ca", "mean": 2.52, "tensor": [[2.58, -0.11, 0.04], [-0.19, 2.52, 0.05], [-0.04, -0.05, 2.47]]}, {"site": "Ta", "mean": 7.25, "tensor": [[7.31, -0.71, 1.05], [0.59, 7.3, 0.05], [-0.8, 0.4, 7.14]]}, {"site": "W", "mean": 3.11, "tensor": [[3.01, -0.05, 0.03], [-0.04, 3.18, -0.13], [0.07, -0.09, 3.13]]}, {"site": "O1", "mean": -2.57, "tensor": [[-1.78, -0.01, 0.12], [-0.11, -1.52, -0.14], [0.48, -0.26, -4.41]]}, {"site": "O2", "mean": -2.57, "tensor": [[-2.72, 1.56, -0.33], [1.29, -3.37, 0.46], [-0.03, 0.24, -1.61]]}, {"site": "O3", "mean": -2.56, "tensor": [[-3.23, -1.21, -0.36], [-1.57, -2.87, -0.19], [-0.05, 0.04, -1.59]]}], "infrared_active_frequencies_cm-1": [87, 96, 124, 132, 133, 158, 162, 175, 187, 200, 212, 218, 223, 241, 255, 269, 274, 300, 304, 313, 328, 342, 349, 372, 389, 407, 448, 534, 536, 545, 554, 566, 569], "permittivity_that_each_adds": [0.0, 0.33, 0.0, 0.07, 0.54, 0.1, 1.3, 0.17, 0.69, 0.33, 0.41, 0.36, 0.05, 0.1, 0.51, 0.09, 1.05, 0.53, 0.0, 1.85, 0.55, 0.0, 0.85, 0.98, 0.25, 0.05, 0.05, 0.14, 0.62, 0.11, 0.74, 0.17, 0.54], "other_optical_frequencies_cm-1": [144, 154, 156, 186, 194, 213, 225, 249, 257, 258, 313, 330, 363, 374, 419, 426, 428, 453, 643, 650, 662, 741, 793, 795], "highest_polar_longitudinal_frequency_cm-1": 717}, "ground_state": {"method": "r²SCAN+U", "program": "dft", "energy_above_hull_meV_per_atom": 65, "magnetic_order": "antiferromagnetic"}, "notes_on_the_results": {"notes": ["Of the 13.5 that the ions add to the mean permittivity, 1.85 comes from the vibration at 313 cm⁻¹ (kinetic energy 76% O and 12% Ta) and 1.30 from that at 162 cm⁻¹ (62% Ca, 20% W and 11% O). The lowest vibration that adds 0.1 or more is at 96 cm⁻¹ (44% Ta, 39% W and 16% O), and adds 0.33. The polar vibrations' mean frequency, weighted by what each adds and taken over inverse squares, is 231 cm⁻¹.", "The lowest optical vibration's kinetic energy is 47% Ta, 28% W and 16% O, and the highest one's 100% O.", "The structure's symmetry forbids piezoelectricity.", "For comparison, the crystal was relaxed again and calculated wholly in PBEsol, with a U of 6.2 eV on W. Its volume there is 0.5% smaller. Its gap on the k-mesh is then 2.91 eV. That gives a mean electronic permittivity of 5.05 and a static one of 18.6, with the lowest vibration at 85 cm⁻¹. That relaxation, and any run in PBEsol with phonons or Berry phases, count in this record's times, but not in its values.", "The remaining notes are on the crystal's structure and ground state.", "The lowest calculated mixture of competing phases rests on the fitted energy of W, with which that metal's compounds are usually off by 0.1 eV for each of its atoms, and seldom by over 0.3. Alloys and other metal-rich compounds of W are left out in r²SCAN+U, and one of them might lower the mixture.", "In rougher runs, whose k-points may differ, another magnetic order lies only 1.1 meV per W above the one that is given, and has a gap in r²SCAN+U that is about 0.3 eV narrower.", "The ground state's band edges weren't searched for again with spin–orbit coupling, so its gap with that may be too wide."]}, "run_times": {"this_property": ["r²SCAN+U finite-difference Γ-point phonons with their ground state (40 atoms, 36 k-points, spin-polarised): 47 min on 16 vCPUs (Intel Xeon).", "r²SCAN+U single point with Berry-phase polarisation, 61 runs (40 atoms, 72 k-points, spin-polarised): 36 s to 3.8 min each on 16 vCPUs, summing to 2.0 h.", "HSE06 single point (40 atoms, 12 k-points, spin-polarised): 2.0 min on 16 vCPUs (Intel Xeon).", "HSE06 DFPT permittivity and Born charges with their ground state (40 atoms, 12 k-points, further k-points of its own for the field's response, spin-polarised): 20 min on 32 vCPUs (AMD EPYC).", "PBEsol+U single point, 2 runs (40 atoms, spin-polarised): 16 s (24 k-points) and 47 s (80 k-points) on 16 vCPUs (Intel Xeon).", "PBEsol+U relaxation (40 atoms, 24 k-points, spin-polarised, 5 steps): 30 s on 16 vCPUs (Intel Xeon).", "PBEsol+U single point with band energies, 3 runs (40 atoms, 80 k-points, spin-polarised): from 65 s (bands at 27 k-points) to 2.6 min (bands at 54 k-points) on 16 vCPUs (Intel Xeon), summing to 6.2 min.", "PBEsol+U DFPT Γ-point phonons, permittivity and Born charges with their ground state (40 atoms, 36 k-points, further k-points of its own for the field's response, spin-polarised): 12 min on 16 vCPUs (Intel Xeon).", "Together these used 61 vCPU-hours."]}}